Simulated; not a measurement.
{"formula": "La2SiBC", "space_group": "P2_1/m", "property": "relaxed structure and formation energy", "method": {"name": "r²SCAN", "program": "dft", "known_error": "On alloys and other crystals with few anions or none in our tests, it missed measured formation enthalpies by 0.05 eV per atom and volumes by 1.5% on average. Its competing phases and elements may have used any of our builds. Put on one zero, their energies agreed within 0.13 meV per atom in nine of ten, but about one magnetic run in fifty ended in another state."}, "notes": ["A learned potential took the relaxation's first steps, and DFT finished it. No distortion of lower symmetry was looked for, except any that an order of spins or orbitals brings, so the crystal may be unstable against one.", "The hull is built from a list of measured and predicted phases of these elements, in the same method. Most of those were relaxed by a learned potential and then loosely by DFT, which in a few left the potential's cell as it was.", "The states at the Fermi level are averaged over about 0.1 eV.", "A label such as La1 counts that element's sites, in the structure's order.", "Our list of phases has no other structure of this formula, so none was compared."], "structure": {"cell": {"a": 6.468, "b": 3.751, "c": 8.682, "beta": 109.19}, "sites": [["La", "2e", 0.2184, 0.25, 0.3974], ["La", "2e", 0.2234, 0.25, 0.9617], ["Si", "2e", 0.6369, 0.25, 0.2905], ["B", "2e", 0.5592, 0.25, 0.7586], ["C", "2e", 0.8083, 0.25, 0.8258]], "relaxed_in": "r²SCAN", "before_relaxation": {"source": "a calculated one from the Alexandria database", "space_group": "P2_1/m", "cell": {"a": 6.456, "b": 3.739, "c": 8.657, "beta": 109.14}, "sites": [["La", "2e", 0.2178, 0.25, 0.3978], ["La", "2e", 0.2246, 0.25, 0.9617], ["Si", "2e", 0.6375, 0.25, 0.2908], ["B", "2e", 0.5591, 0.25, 0.7586], ["C", "2e", 0.8092, 0.25, 0.8255]]}}, "values": {"formation_energy_eV_per_atom": -0.561, "energy_above_hull_meV_per_atom": 67, "cohesive_energy_eV_per_atom": 5.83, "band_gap_eV": 0.0, "states_at_fermi_level_per_eV_per_atom": 0.55, "unenhanced_sommerfeld_coefficient_mJ_per_K2_per_mol_of_atoms": 1.29, "density_g_per_cm3": 5.49, "volume_Å3_per_atom": 19.89, "magnetic_order": "none", "dimensions_of_bonding": 3, "is_polar": false, "nearest_neighbours_Å": {"B–C": 1.52, "Si–B": 2.23, "La–C": 2.55}, "neighbours": {"La1": "2 C at 2.66 Å (90° apart), 3 B (2 at 2.95 and 1 at 3.19 Å), 4 Si (1 at 3.14, 2 at 3.17 and 1 at 3.57 Å) and 7 La at 3.75 to 3.96 Å", "La2": "3 C (1 at 2.55 and 2 at 2.69 Å), 3 B (2 at 3.02 and 1 at 3.22 Å), 3 Si (1 at 3.21 and 2 at 3.23 Å) and 9 La at 3.68 to 3.94 Å", "Si": "2 B at 2.23 Å (115° apart) and 7 La at 3.14 to 3.57 Å", "B": "1 C at 1.52 Å, 2 Si at 2.23 Å and 6 La at 2.95 to 3.22 Å", "C": "1 B at 1.52 Å and 5 La (1 at 2.55, 2 at 2.66 and 2 at 2.69 Å)"}, "shortest_distances_of_other_pairs_Å": {"Si–Si": 3.75}, "lowest_mixture_of_other_formulas": [{"formula": "La4Si3", "space_group": "I-43d", "share_of_atoms": 0.467, "formation_energy_eV_per_atom": -0.762, "structure_is_by_analogy": true}, {"formula": "LaB2C2", "space_group": "P4/mbm", "share_of_atoms": 0.333, "formation_energy_eV_per_atom": -0.525, "structure_is_from": "the Materials Project"}, {"formula": "LaBC", "space_group": "P2_12_12_1", "share_of_atoms": 0.2, "formation_energy_eV_per_atom": -0.489, "structure_is_from": "the Materials Project"}], "energy_above_that_mixture_meV_per_atom": 67}, "notes_on_the_results": {"notes": ["Through its 2 C, La1 shares an edge with 1 La, and corners with 6 La (La–C–La 90 to 172°). Through its 3 C, La2 shares edges with 3 La, and corners with 6 La (La–C–La 89 to 172°). That count leaves out Si and B.", "The formation energy is relative to double hcp La, diamond Si, α-rhombohedral B and graphite.", "No lower state came from starting with parallel or opposed spins."]}, "run_times": {"relaxation_and_ground_state": ["The learned potential PET-MAD, first guess at the structure, which DFT may not use (10 atoms): 18 s on 4 vCPUs (AMD EPYC).", "r²SCAN single point, 3 runs (10 atoms): from 11 s (160 k-points, light settings) to 22 s (50 k-points, spin-polarised) on 4 vCPUs, summing to 45 s.", "r²SCAN single point, 9 runs: from 6 s (10 atoms, 160 k-points, spin-polarised, light settings) to 13 s (20 atoms, 84 k-points, spin-polarised, light settings) on 16 vCPUs (AMD EPYC), summing to 84 s.", "r²SCAN relaxation (10 atoms, 200 k-points, 6 steps): 10 s on 16 vCPUs (Intel Xeon).", "r²SCAN single point with band energies (10 atoms, 240 k-points, bands at 317 k-points): 14 s on 16 vCPUs (AMD EPYC).", "Together these used 33 vCPU-minutes."]}}